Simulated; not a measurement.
{"formula": "La2ZnRhO6", "space_group": "P2_1/c", "property": "relaxed structure and formation energy", "method": {"name": "r²SCAN", "program": "dft", "known_error": "On oxides and halides in our tests, it missed measured formation enthalpies by 0.07 eV per atom and volumes by 1% on average. Its competing phases and elements may have used any of our builds. Put on one zero, their energies agreed within 0.13 meV per atom in nine of ten, but about one magnetic run in fifty ended in another state."}, "notes": ["A learned potential took the relaxation's first steps, and DFT finished it. No distortion of lower symmetry was looked for, except any that an order of spins or orbitals brings, so the crystal may be unstable against one.", "The hull is built from a list of measured and predicted phases of these elements, in the same method. Most of those were relaxed by a learned potential and then loosely by DFT, which in a few left the potential's cell as it was.", "In our tests the cohesive energies of 22 transition metals missed by 0.4 eV per atom on average, and a compound carries its elements' errors in proportion.", "A label such as O1 counts that element's sites, in the structure's order.", "The formation energy is relative to double hcp La, hcp Zn, fcc Rh and O₂ molecules.", "Our list of phases has no other structure of this formula, so none was compared.", "The calculation leaves out spin–orbit coupling, which is strong on Rh, and can change or remove the moments, and with them the order and any gap.", "r²SCAN can choose the wrong magnetic order, or give one to a crystal that really has none."], "caution": "Some of these results are doubtful; see the notes after them.", "values": {"formation_energy_eV_per_atom": -2.503, "energy_above_hull_meV_per_atom": 0, "cohesive_energy_eV_per_atom": 5.69, "band_gap_eV": 0.07, "gap_is_direct": false, "least_direct_gap_eV": 0.21, "density_g_per_cm3": 7.23, "volume_Å3_per_atom": 12.46, "magnetic_order": "ferromagnetic", "kind_of_order_is_decided_in_this_method": false, "net_moment_μB_per_formula_unit": 1.0, "dimensions_of_bonding": 3, "is_polar": false, "nearest_neighbours_Å": {"Rh–O": 1.98, "Zn–O": 2.06, "La–O": 2.41}, "neighbours": {"La": "8 O at 2.41 to 2.78 Å [2 more O at 3.22 to 3.25 Å]", "Zn": "6 O (2 at 2.06, 2 at 2.07 and 2 at 2.11 Å) [ZnO₆ octahedron]", "Rh": "6 O (2 at 1.98, 2 at 1.99 and 2 at 2.05 Å) [RhO₆ octahedron]", "O1": "1 Rh at 2.05 Å, 1 Zn at 2.06 Å (Rh–O–Zn 151°) and 3 La (1 at 2.41, 1 at 2.64 and 1 at 2.77 Å)", "O2": "1 Rh at 1.99 Å, 1 Zn at 2.11 Å (Rh–O–Zn 153°) and 3 La (1 at 2.44, 1 at 2.66 and 1 at 2.78 Å)", "O3": "1 Rh at 1.98 Å, 1 Zn at 2.07 Å (Rh–O–Zn 152°) and 2 La at 2.42 and 2.52 Å"}, "shortest_distances_of_other_pairs_Å": {"La–Zn": 3.23, "La–Rh": 3.24, "La–La": 3.89, "Zn–Rh": 3.93}, "lowest_mixture_of_other_formulas": [{"formula": "La5Rh2O12", "space_group": "C2/m", "share_of_atoms": 0.633, "formation_energy_eV_per_atom": -2.791, "structure_is_from": "Alexandria"}, {"formula": "ZnO", "space_group": "P6_3mc", "share_of_atoms": 0.2, "formation_energy_eV_per_atom": -1.636, "structure_is_from": "the Materials Project"}, {"formula": "LaRhO3", "space_group": "Pnma", "share_of_atoms": 0.167, "formation_energy_eV_per_atom": -2.389, "structure_is_from": "the Materials Project"}], "energy_above_that_mixture_meV_per_atom": -10}, "measured": ["Measured at an unlisted temperature: a = 5.584 Å, b = 5.659 Å, c = 9.686 Å and β = 125.21° (Schinzer and Demazeau, Journal of Materials Science 34, 251, 1999; COD 1521887). The relaxed volume is 0.4% smaller. In the measured cell, the relaxed fractional coordinates put every atom within 0.09 Å of its measured place.", "Measured: volume 12.50 Å³/atom (diffraction)."], "structure": {"cell": {"a": 5.586, "b": 5.672, "c": 9.612, "beta": 125.11}, "sites": [["La", "4e", 0.2369, 0.0471, 0.7486], ["Zn", "2a", 0, 0, 0], ["Rh", "2d", 0.5, 0, 0.5], ["O", "4e", 0.1604, 0.2066, 0.4527], ["O", "4e", 0.2572, 0.7153, 0.4559], ["O", "4e", 0.3394, 0.0186, 0.2549]], "relaxed_in": "r²SCAN", "before_relaxation": {"source": "a measured one from the Crystallography Open Database", "space_group": "P2_1/c", "cell": {"a": 5.584, "b": 5.659, "c": 9.686, "beta": 125.21}, "sites": [["La", "4e", 0.237, 0.045, 0.749], ["Zn", "2a", 0, 0, 0], ["Rh", "2d", 0.5, 0, 0.5], ["O", "4e", 0.1655, 0.197, 0.4605], ["O", "4e", 0.2489, 0.713, 0.4519], ["O", "4e", 0.3392, 0.0208, 0.251]]}}, "notes_on_the_results": {"notes": ["Through its 8 O, La shares faces with 1 Zn and 1 Rh, edges with 4 La, 2 Zn and 2 Rh, and corners with 6 La, 1 Zn and 1 Rh. Through its 6 O, Zn shares faces with 2 La, edges with 4 La, and corners with 2 La and 6 Rh. Through its 6 O, Rh shares faces with 2 La, edges with 4 La, and corners with 2 La and 6 Zn.", "The relaxed crystal is itself among the listed phases, one from the Materials Project, and the Materials Project or the COD lists a sample in its space group.", "The magnetic order is undecided, since the lowest states are too close to rank with confidence.", "The gap depends on the order: in r²SCAN and on the same k-points, another state, with opposed spins and no net moment, has a gap of 0.30 eV.", "The band gap is indirect, from the zone-boundary point k = (0.5, 0.5, 0) to the zone-boundary point k = (0.5, 0, 0). Both edges of the gap belong to the minority spin. The least direct gap within one spin lies at a point near k = (0.49, 0.22, −0.99). Here k is in the reciprocal axes of the conventional cell.", "Without a U, the gap in r²SCAN of a compound with moments on an open d shell can be several times too narrow."]}, "run_times": {"relaxation_and_ground_state": ["r²SCAN single point (20 atoms, 36 k-points, spin-polarised): 64 s on 4 vCPUs (AMD EPYC 7R32).", "r²SCAN single point, 14 runs: from 9 s (20 atoms, 120 k-points, light settings) to 38 s (40 atoms, 60 k-points, spin-polarised, light settings) on 16 vCPUs (AMD EPYC), summing to 5.2 min.", "r²SCAN single point, 2 runs (40 atoms, 224 k-points, spin-polarised): 5 to 6 s each on one H100 GPU.", "r²SCAN relaxation (20 atoms, 150 k-points, spin-polarised, 7 steps): 6 s on one H100 GPU.", "r²SCAN single point with band energies, 2 runs (20 atoms, 448 k-points, spin-polarised): 33 s (bands at 54 k-points) and 44 s (bands at 263 k-points) on 16 vCPUs (AMD EPYC).", "r²SCAN single point with band energies (20 atoms, 448 k-points, bands at 72 k-points, spin-polarised): 5 s on one H100 GPU.", "Together these used 1.8 vCPU-hours and 21 s of an H100."]}}